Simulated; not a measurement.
{"property": "how strain changes a hop's barrier", "host": "rutile GeO2", "formula": "GeO2", "defect": "an interstitial Pt", "symbol": "Pt_i", "method": "Plane-wave PAW DFT, in a supercell of 144 sites with one k-point away from Γ, Gaussian smearing of 0.01 eV and no symmetry, at 0 K and without vibrations, dispersion or spin–orbit coupling. The starts are the lowest form and the highest saddle of the lowest path for long-range travel that a search with elastic bands had found in r²SCAN, without strain and with an older build. r²SCAN relaxed the atoms to 0.005 eV/Å without strain, and to 0.01 at each strain of the series. The saddle, to twice those forces, came from a minimum-mode search that tested its curvature and order once but not its ends, and was mostly followed by relaxations across that mode and our own Newton steps along it. HSE06 and PBEsol each moved the atoms again, without strain. Each method has its own lattice and elastic constants, and its cutoff's middle is 570 eV in r²SCAN, 510 eV in HSE06 and 510 eV in PBEsol. Each relaxed cell was searched for lower electronic states. A strained one starts from the unstrained structure and magnetic order, so another form may come lower under strain. Dipoles come from the stress less the perfect supercell's, averaged over the defect's own symmetry. Charged formation energies have Kumagai and Oba's correction, with r²SCAN's static permittivity and its slope in the strain. Their dipoles take the band edge's own slope, in place of the program's estimated offset. A barrier is a plain difference of energies.", "known_error": "This kind missed its check against measurements. The main methods missed five measured migration volumes, all small, by 93% of their mean size on average. Only one was in a host with a gap, germanium, where r²SCAN has the right sign but over twice the size. No saddle's anisotropy was checked. A migration volume can depend on the supercell's size, mostly in oxides and Ge. In r²SCAN a larger supercell changed 13 of 77 migration volumes by over 10% and 0.5 Å³, with a median of 19% among those. Ten of them were among the 32 in oxides, and two among the five in Ge.", "definitions": "Strain and stress are positive in tension. The conventional cell's a lies along x and its b in the plane of x and y, and tensors are listed as xx, yy, zz, yz, xz and xy. The elastic dipole is minus the formation energy's slope in the strain, with the atoms' chemical potentials fixed. The relaxation volume is that energy's slope in the pressure, where 1 Å³ is 6.24 meV/GPa. It's the crystal's change of volume at a fixed number of sites. An atom's listed neighbours are only its nearest, and may leave out bonds that are over about a tenth longer. A charged defect's values depend on where its electrons go, and have the Fermi level tied to the valence band's top unless they name the conduction band. Where a strain splits either edge, dipoles and slopes take its mean. The barrier is the saddle's energy over the lowest form's, which needn't lie beside it, and leaves out the defect's formation. The migration dipole is the saddle's less the mean over the lowest form's orientations, and a positive migration volume means that pressure raises the barrier. Under biaxial strain the crystal is a film on the named plane with a free face, and under uniaxial stress a bar along the named direction with free sides, both by linear elasticity. Slopes are for the printed orientation under each equivalent plane or direction. The series takes at each sign the one that lowers the energy most, as if the defect could turn, and does so for the form and the saddle separately, so it gives the easiest copy of this hop, which needn't be enough for long-range travel. The barrier's slopes hold only while a strain splits the lowest form's orientations by less than kT.", "notes": ["This charge needn't be the stable one at a given Fermi level.", "The series changes the barrier by more than the margin at which the search met another saddle on this path, another form and another path's top. No such rival was strained, so at the larger strains this needn't be the barrier to travel.", "Without strain, one such path runs only along one line, or any equivalent one, and the search found none as low that spreads further.", "At a biaxial strain of -2% in r²SCAN, the saddle may have changed its form, as an atom moved 0.30 Å and its energy is 35 meV lower than the stresses account for."], "host_crystal": {"space_group": "P4_2/mnm", "a_b_c_Å": {"r²SCAN": [4.412, 4.412, 2.87], "HSE06": [4.408, 4.408, 2.861], "PBEsol": [4.428, 4.428, 2.884]}, "volume_per_atom_Å3": {"r²SCAN": 9.31, "HSE06": 9.27, "PBEsol": 9.42}, "bulk_modulus_GPa": {"r²SCAN": 241, "HSE06": 244, "PBEsol": 220}, "elastic_constants_in_r²SCAN_GPa": {"C11": 324, "C12": 181, "C13": 177, "C33": 581, "C44": 157, "C66": 259}, "band_gap_eV": {"r²SCAN": 2.5, "HSE06": 3.85, "PBEsol": 1.58}, "gap_under_pressure_meV_per_GPa": {"r²SCAN": 51.4, "HSE06": 52.8, "PBEsol": 51.4}}, "lowest_form": {"charge": 2, "net_spin_μB": 0, "structure_in_r²SCAN": {"point_group_within_0.1_Å": "m", "in_words": "One Pt lies between the sites, with 3 O at 1.91 to 1.95 Å, 1 O at 2.24 Å, 1 Ge at 2.29 Å and 2 Ge at 2.69 Å. One Ge lies between the sites, with 3 O at 1.75 to 1.76 Å, 1 O at 1.98 Å and 1 Pt at 2.29 Å. A site of Ge, which in the perfect crystal has 6 neighbours at a mean 1.89 Å, is empty, with 4 O at 1.94 to 2.11 Å and 2 O at 2.33 Å from its middle. The host's other largest moves are O by 0.50 Å, O by 0.50 Å and O by 0.33 Å.", "nearest_atoms_Å": ["Ge -0.34 -1.09 0.00", "Pt 0.43 1.07 0.00", "O 1.36 -1.52 0.00", "O -1.03 -0.92 1.61", "O -1.03 -0.92 -1.61", "O 0.77 1.10 -1.87", "O 0.77 1.10 1.87", "O -1.51 1.34 0.00", "O -1.29 -2.82 0.00", "O 2.66 1.26 0.00", "Ge 2.20 2.35 1.56", "Ge 2.20 2.35 -1.56"]}, "Bader_charges_and_volumes_in_r²SCAN": "Pt +0.94 e and 13.4 Å³; Ge +2.36 e and 6.7 Å³; the perfect host's Ge +2.61 e and 5.9 Å³; the perfect host's O -1.31 e and 11.0 Å³", "elastic_dipole_eV": {"r²SCAN": [35.6, 33.3, 47.0, 0.0, 0.0, 1.4], "HSE06": [35.1, 33.7, 47.4, 0.0, 0.0, 1.0], "PBEsol": [32.9, 30.2, 43.3, 0.0, 0.0, 1.3]}, "relaxation_volume_Å3": {"r²SCAN": 24.2, "HSE06": 23.8, "PBEsol": 24.2}, "relaxation_volume_with_the_Fermi_level_at_the_conduction_band_Å3": {"r²SCAN": 40.7, "HSE06": 40.7, "PBEsol": 40.7}}, "saddle": {"charge": 2, "net_spin_μB": 0, "structure_in_r²SCAN": {"point_group_within_0.1_Å": "-4", "in_words": "One Pt lies between the sites, with 4 O at 2.02 to 2.03 Å and 4 Ge at 2.62 Å. The host's other largest moves are O by 0.33 Å, O by 0.33 Å, O by 0.33 Å and O by 0.33 Å.", "nearest_atoms_Å": ["Pt 0.00 0.00 0.00", "O 1.02 1.63 0.65", "O 1.63 -1.02 -0.65", "O -1.63 1.02 -0.65", "O -1.01 -1.63 0.65", "Ge 0.08 2.50 -0.77", "Ge -0.08 -2.51 -0.77", "Ge 2.51 -0.08 0.77", "Ge -2.50 0.08 0.77"]}, "Bader_charges_and_volumes_in_r²SCAN": "Pt +0.74 e and 13.6 Å³", "elastic_dipole_eV": {"r²SCAN": [40.4, 40.4, 19.0, 0.0, 0.0, 0.0], "HSE06": [42.0, 42.0, 18.1, 0.0, 0.0, 0.0], "PBEsol": [35.6, 35.6, 18.2, 0.0, 0.0, 0.0]}, "relaxation_volume_Å3": {"r²SCAN": 24.7, "HSE06": 25.3, "PBEsol": 24.0}, "relaxation_volume_with_the_Fermi_level_at_the_conduction_band_Å3": {"r²SCAN": 41.1, "HSE06": 42.2, "PBEsol": 40.5}}, "hop": {"largest_moves_between_its_ends": "Pt by (0.1, 0.2, -1.2) Å", "barrier_eV": {"r²SCAN": 1.62, "HSE06": 1.51, "PBEsol": 1.45}, "migration_dipole_eV": {"r²SCAN": [6.0, 6.0, -28.0, 0.0, 0.0, 0.0], "HSE06": [7.6, 7.6, -29.3, 0.0, 0.0, 0.0], "PBEsol": [4.0, 4.0, -25.1, 0.0, 0.0, 0.0]}, "migration_volume_Å3": {"r²SCAN": 0.4, "HSE06": 1.4, "PBEsol": -0.2}, "slopes_of_the_barrier": {"meV_per_%_of_biaxial_strain": {"(0 0 1)": {"r²SCAN": -291, "HSE06": -329, "PBEsol": -237}}, "meV_per_%_of_strain_under_uniaxial_stress": {"[1 0 0], [0 1 0]": {"r²SCAN": -77, "HSE06": -90, "PBEsol": -59}}}, "classical_rates_with_an_assumed_prefactor_of_1e13_per_s": {"at_400_°C": {"log10_of_hops_per_s": {"r²SCAN": 0.9, "HSE06": 1.7, "PBEsol": 2.1}, "factor_at_1_GPa_of_pressure": {"r²SCAN": 0.95, "HSE06": 0.86, "PBEsol": 1.0}, "range_of_the_methods_in_decades": 1.3}}}, "agreement_of_the_methods": "Each of the defect's volumes and slopes has 3 methods. Of the 7 that aren't close to zero, they differ on the sign of 1 (the migration volume), and their range is a median 5% of the largest size.", "series_in_r²SCAN": {"hydrostatic_pressure": {"volume_change_%": [-1.5, 0.0, 1.5], "pressure_GPa": [3.79, 0.0, -3.44], "lowest_form": {"mean_distance_from_Pt_to_its_3_nearest_O_Å": [1.916, 1.922, 1.927]}, "saddle": {"mean_distance_from_Pt_to_its_4_nearest_O_Å": [2.023, 2.026, 2.029]}, "barrier_eV": [1.619, 1.619, 1.6]}, "biaxial_strain_on_(0 0 1)": {"strain_%": [-2.0, -1.0, 0.0, 1.0, 2.0], "stress_GPa": [-8.91, -4.21, 0.0, 3.72, 6.98], "volume_change_per_unit_strain": 1.39, "lowest_form": {"mean_distance_from_Pt_to_its_3_nearest_O_Å": [1.915, 1.918, 1.922, 1.925, 1.929]}, "saddle": {"mean_distance_from_Pt_to_its_4_nearest_O_Å": [2.018, 2.024, 2.026, 2.028, 2.031]}, "barrier_eV": [2.005, 1.874, 1.619, 1.3, 0.939]}, "uniaxial_stress_along_[1 0 0]_unless_another_is_named": {"strain_%": [-1.0, 0.0, 1.0], "stress_GPa": [-2.09, 0.0, 2.06], "volume_change_per_unit_strain": 0.37, "lowest_form": {"direction": ["[0 1 0]", null, "[1 0 0]"], "mean_distance_from_Pt_to_its_3_nearest_O_Å": [1.922, 1.922, 1.924]}, "saddle": {"mean_distance_from_Pt_to_its_4_nearest_O_Å": [2.022, 2.026, 2.025]}, "barrier_eV": [1.688, 1.619, 1.545]}}, "run_times": ["r²SCAN relaxation and search for lower states of the perfect supercell, in the DFT code (144 atoms): 155 s on 8 vCPUs (Intel Xeon).", "r²SCAN relaxation and search for lower states, in the DFT code (145 atoms): 358 s on 8 vCPUs (AMD EPYC 9755).", "r²SCAN relaxations and searches for lower states under strain of the perfect supercell, in the DFT code, 4 runs (144 atoms): 183 to 333 s each on 8 vCPUs (AMD EPYC).", "r²SCAN relaxations and searches for lower states under strain, in the DFT code (145 atoms): 2,125 s on 8 vCPUs (AMD EPYC 9755).", "r²SCAN saddle search and search for lower states, in the DFT code (145 atoms): 694 s on 8 vCPUs (AMD EPYC).", "r²SCAN saddle searches and searches for lower states under strain, in the DFT code (145 atoms): 5,480 s on 8 vCPUs (AMD EPYC 9755).", "HSE06 relaxation and search for lower states of the perfect supercell, in the DFT code (144 atoms): 21 s on one H200.", "HSE06 relaxation and search for lower states, in the DFT code (145 atoms): 30 s on one H100.", "HSE06 saddle search and search for lower states, in the DFT code (145 atoms): 31 s on one H100.", "PBEsol relaxation and search for lower states of the perfect supercell, in the DFT code (144 atoms): 51 s on 8 vCPUs (AMD EPYC).", "PBEsol relaxation and search for lower states, in the DFT code (145 atoms): 111 s on 8 vCPUs (AMD EPYC 9755).", "PBEsol saddle search and search for lower states, in the DFT code (145 atoms): 111 s on 8 vCPUs (AMD EPYC 9755)."]}